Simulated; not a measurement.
{"formula": "YScPdPt", "space_group": "Amm2", "property": "orbital make-up of the electronic states", "method": {"name": "r²SCAN, with Löwdin's projections of the states", "program": "our DFT code", "known_error": "In our tests on 61 crystals, our DFT code and VASP agreed within 0.05 eV on a centre and 1 point on a share nine times in ten, but another choice of orbitals often changes a share by 10 to 60% of itself, and typically moves a centre by 0.1 eV, or by 0.3 for an early metal's d and 0.7 for a metal's p."}, "notes": ["Our DFT code projects the states on free atoms' orbitals, made orthogonal by Löwdin's method, and our own script averages over energy, so counts and shares are approximate.", "A shell's centre is the mean energy of the middle 80% of its filled states, over all its element's atoms, and its marks are the means around their 10% and 90% points. Its count includes its share of the bonds, so a formally empty shell has one too.", "Energies are from the Fermi level, and states are counted down to −12 eV, or −17 for Y 4d and Sc 3d. A shell may have gaps between its marks, so its centre is a mean and needn't be a level. Weight in a distant band can pull a mark far out, and the centre too.", "Densities of states are of both spins, and are converged to about 5%, except beside narrow peaks and in dips. Those at the Fermi level are averaged over about 0.1 eV, so beside a steep edge they take in its tail.", "The rest of the states lies in shells that aren't named, such as most elements' outer s, or in no orbital, as between the atoms. Most metals' empty p shells aren't projected on, so their neighbours' counts and shares take in part of that weight.", "The d shells of Y and Sc are wide enough to take in part of the neighbours' states, so their weight in the filled states and at the Fermi level can be too high.", "These states are calculated without spin–orbit coupling, which would split Pt 5d."], "values": {"filled_shells": {"Y 4d": {"electrons_per_atom": 2.1, "centre_eV": -2.68, "lower_mark_eV": -4.8, "upper_mark_eV": -0.3}, "Sc 3d": {"electrons_per_atom": 1.6, "centre_eV": -2.15, "lower_mark_eV": -4.5, "upper_mark_eV": -0.2}, "Pd 4d": {"electrons_per_atom": 9.3, "centre_eV": -3.46, "lower_mark_eV": -4.6, "upper_mark_eV": -2.4}, "Pt 5d": {"electrons_per_atom": 9.0, "centre_eV": -3.53, "lower_mark_eV": -4.6, "upper_mark_eV": -2.3}}, "states_at_the_fermi_level_per_eV_per_atom": 0.63, "mean_states_per_eV_per_atom_in_ranges_from_the_fermi_level": {"−1.5 to 0 eV": 0.38, "−0.3 to 0 eV": 0.67, "0 to 0.3 eV": 0.59, "0 to 1.5 eV": 0.76}, "shares_at_the_fermi_level_percent": {"Sc 3d": 35, "Y 4d": 27, "Pt 5d": 5, "Pd 4d": 4, "the rest": 29}, "states_at_the_fermi_level_per_eV_per_atom_of_its_element": {"Y 4d": 0.68, "Sc 3d": 0.88, "Pd 4d": 0.097, "Pt 5d": 0.12}}, "structure": {"cell": {"a": 4.512, "b": 3.592, "c": 10.084}, "sites": [["Y", "2a", 0, 0, 0], ["Sc", "2b", 0.5, 0, 0.2751], ["Pd", "2a", 0, 0, 0.7286], ["Pt", "2b", 0.5, 0, 0.5558]], "relaxed_in": "r²SCAN", "starting_structure": "a calculated one from the Alexandria database"}, "ground_state": {"method": "r²SCAN", "program": "our DFT code", "energy_above_hull_meV_per_atom": 47, "magnetic_order": "none"}, "notes_on_the_results": {"notes": ["Within 1.5 eV of the Fermi level the density of states, per eV and atom and averaged over about 0.1 eV, is highest (1.05) at +1.40 eV. Within 1.5 eV of the Fermi level it is lowest (0.13) at −1.05 eV."]}, "run_times": {"this_property": ["Our DFT code, r²SCAN single point with density of states (4 atoms, 968 k-points, 5,415-point k-mesh for the density of states): 26 s on 16 vCPUs (AMD EPYC)."]}}